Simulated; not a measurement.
{"formula": "Sr2Mn2O4Te", "space_group": "Pnma", "property": "magnetic ordering temperature, exchange couplings and magnons", "method": {"name": "r²SCAN linear response, with a classical Monte Carlo", "program": "The DFT code and UppASD 6.0.2"}, "notes": ["These values belong to the calculated collinear order, which may well not be the real one, and another order would have others.", "The spins are turned slightly, with all the electrons free to relax, and the energy is mapped on E = −Σ J e·e over pairs of unit vectors, so a positive J favours parallel spins.", "The model leaves out anisotropy, which can hold a collinear order against a small gain.", "The Curie–Weiss temperature is much rougher than an ordering temperature, and can have the wrong sign where couplings compete.", "A coupling's neighbours are the number of such pairs that an atom of its first site has, on average.", "With the same couplings, quantum spins S would have mean-field and Curie–Weiss temperatures (S + 1)/S times as large as these classical ones.", "An element's sites are numbered as they come in the structure.", "The values leave out spin–orbit coupling.", "The remaining notes are on the crystal's structure and ground state.", "r²SCAN can choose the wrong magnetic order, or give one to a crystal that really has none."], "caution": "Some of these results are doubtful; see the notes after them.", "structure": {"cell": {"a": 9.604, "b": 10.443, "c": 6.35}, "sites": [["Sr", "8d", 0.1271, 0.0431, 0.2373], ["Mn", "4c", 0.1256, 0.25, 0.7363], ["Mn", "4c", 0.3795, 0.25, 0.5427], ["O", "8d", 0.0249, 0.1296, 0.9008], ["O", "8d", 0.2327, 0.1279, 0.5795], ["Te", "4c", 0.3804, 0.25, 0.0832]], "relaxed_in": "r²SCAN", "starting_structure": "a guess, made by putting other elements into another crystal's structure, and relaxing or resizing it with learned potentials"}, "values": {"neel_temperature_K": null, "mean_field_temperature_K": null, "curie_weiss_temperature_K": -442, "model_keeps_the_order": false, "magnon_bandwidth_meV": null, "mean_spins_with_what_they_induce_μB": {"Mn1": 3.9, "Mn2": 3.9}, "chief_couplings": [{"pair": "Mn1–Mn2", "distance_Å": 2.73, "neighbours": 1, "spins": "opposed", "J_meV": -30.5}, {"pair": "Mn1–Mn2", "distance_Å": 2.75, "neighbours": 1, "spins": "opposed", "J_meV": -29.9}, {"pair": "Mn1–Mn2", "distance_Å": 5.48, "neighbours": 1, "spins": "opposed", "J_meV": -17.7}, {"pair": "Mn1–Mn2", "distance_Å": 5.57, "neighbours": 2, "spins": "parallel", "J_meV": 0.14}, {"pair": "Mn1–Mn2", "distance_Å": 5.67, "neighbours": 1, "spins": "opposed", "J_meV": -13.6}, {"pair": "Mn1–Mn1", "distance_Å": 4.81, "neighbours": 2, "spins": "parallel", "J_meV": 0.9}, {"pair": "Mn2–Mn2", "distance_Å": 6.35, "neighbours": 2, "spins": "parallel", "J_meV": -22.5}]}, "ground_state": {"method": "r²SCAN", "program": "dft", "energy_above_hull_meV_per_atom": 0, "magnetic_order": "antiferromagnetic"}, "notes_on_the_results": {"notes": ["In this calculation it is an insulator.", "All of one atom's couplings add up to: Mn1 +92.8, Mn2 +45.5 meV. In such a sum each counts as positive where it favours this order. The model fades them out between 7 and 14 Å, and each sum is of the faded ones, though the chief couplings are given whole. In the model, parallel spins lie 92 meV per spin above this order, with the structure held.", "Cooled in UppASD, the model ends in a spiral or canted state, 0.37 meV per spin below this order. That gain is 1.1% of the cooled state's energy. In that state the Mn1–Mn2 pairs at 5.48 Å that are opposed in this order have a mean cosine of −0.80, and the Mn2–Mn2 pairs at 6.35 Å that are parallel in this order have a mean cosine of +0.54.", "In a classical Monte Carlo (UppASD) the cooled state orders at 77 K, against 279 K in mean field. Since that state isn't the collinear order that was calculated, neither of its temperatures is given as a value. In one direction its order has next to no stiffness, since its layers or chains are hardly coupled or since couplings cancel, and a lone layer or chain of such spins never quite orders. So the Monte Carlo's figure is only an estimate: the temperature at which the order spreads across the finite sample that was simulated, or across one of its layers. Whether and where the real crystal orders would depend on its anisotropy and on quantum fluctuations, which are left out.", "The response is on a k-mesh of 45 points, with a smearing of 0.05 eV.", "For Cr, Mn, Fe and Ni, r²SCAN's couplings are usually too strong (judging by Alaei et al., arXiv:2504.15764). Classical spins order too low, which partly hides that in the temperature.", "The remaining notes are on the crystal's structure and ground state.", "Without a U, the gap in r²SCAN of a compound with moments on an open d shell can be several times too narrow."]}, "run_times": {"this_property": ["r²SCAN single point (36 atoms, 24 k-points, spin-polarised, light settings): 20 s on 16 vCPUs (AMD EPYC).", "r²SCAN single point with exchange couplings (36 atoms, 45 k-points, spin-polarised): 12 min on 16 vCPUs (Intel Xeon).", "UppASD, classical Heisenberg Monte Carlo temperature scan with the model's ground state (8 spins and 596 couplings per cell, supercells of some thousands of spins): 8.7 min on 2 vCPUs (AMD EPYC).", "Together these used 3.7 vCPU-hours."]}}